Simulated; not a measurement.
{"formula": "Rb2CrF8", "space_group": "C2/m", "property": "magnetic ordering temperature, exchange couplings and magnons", "method": {"name": "r²SCAN fit to collinear orders' energies, with a classical Monte Carlo", "program": "The DFT code and UppASD 6.0.2", "known_error": "On insulators in our tests, it came within a quarter of the measured ordering temperature for 8 of 17, and was mostly too high."}, "notes": ["These values belong to the calculated collinear order, which may well not be the real one, and another order would have others.", "The couplings are from the energies of collinear orders, with the relaxed crystal held. 10 runs were made, in cells of up to 22 atoms. The k-meshes have 48 to 54 points.", "The Curie–Weiss temperature is much rougher than an ordering temperature, and can have the wrong sign where couplings compete.", "With the same couplings, quantum spins S would have mean-field and Curie–Weiss temperatures (S + 1)/S times as large as these classical ones.", "For Cr, Mn, Fe and Ni, r²SCAN's couplings are about 1.2 to 2.2 times too strong (judging by Alaei et al., arXiv:2504.15764). Classical spins order too low, which partly hides that in the temperature.", "The remaining notes are on the crystal's structure and ground state.", "r²SCAN can choose the wrong magnetic order, or give one to a crystal that really has none."], "caution": "Some of these results are doubtful; see the notes after them.", "structure": {"cell": {"a": 11.343, "b": 8.112, "c": 5.066, "beta": 114.14}, "sites": [["Rb", "4i", 0.3254, 0, 0.7], ["Cr", "2a", 0, 0, 0], ["F", "4i", 0.089, 0, 0.7914], ["F", "4i", 0.4315, 0, 0.3018], ["F", "8j", 0.1049, 0.1549, 0.226]], "relaxed_in": "r²SCAN", "starting_structure": "a calculated one from the Alexandria database"}, "values": {"neel_temperature_K": null}, "ground_state": {"method": "r²SCAN", "program": "dft", "energy_above_hull_meV_per_atom": 41, "magnetic_order": "antiferromagnetic", "kind_of_order_is_decided_in_this_method": false}, "notes_on_the_results": {"notes": ["The fit is too poor for any of the figures below to be given as a value. Such a misfit comes from couplings of more than two spins, from orbitals that are filled differently in different orders, or from longer couplings than could be fitted.", "They are fitted to E = −Σ J e·e over pairs of unit vectors, so a positive J favours parallel spins. There are 4 couplings, out to 8.1 Å, which take in those of longer bonds. Of the couplings, 3 are too small to tell from none, and taken as none. The fit misses the energies by 320 meV per spin, where those energies span 940 meV per spin. The spins are Cr 2.0 μB, by the orders' net moments.", "The chief couplings in meV, each with the first atom's number of such neighbours: Cr–Cr +235.8 (2 at 5.07 Å).", "All of one atom's couplings add up to: Cr +472 meV.", "In the model this order is stable against every small turn, so no spiral, canting or other order lies lower.", "In a classical Monte Carlo (UppASD) it orders at 37 K, against 1820 K in mean field. Its couplings of over a twentieth of the strongest join the spins only into chains. The Monte Carlo's figure then rests on what little holds the order together, and on the shape of the sample that was simulated, so it isn't given as a value. Whether and where the real crystal orders would also depend on quantum fluctuations and on the anisotropy, which is left out. The Curie–Weiss temperature is +1820 K for these classical spins.", "Magnons, by UppASD's linear spin-wave theory without anisotropy: their band is 943 meV wide, and a softer mode lies below the long waves, so no speed is given for them.", "The remaining notes are on the crystal's structure and ground state.", "The magnetic order is undecided, since the lowest states are too close to rank with confidence.", "Without a U, the gap in r²SCAN of a compound with moments on an open d shell can be several times too narrow."]}, "run_times": {"this_property": ["r²SCAN single point, 10 runs (22 atoms, spin-polarised): from 7 s to 43 s (both of those: 48 k-points) on 16 vCPUs, summing to 3.8 min.", "UppASD, classical Heisenberg Monte Carlo temperature scan with the model's ground state and spin waves (2 spins and 2 couplings per cell, supercells of some thousands of spins): 25 s on 16 vCPUs (AMD EPYC).", "Together these used 67 vCPU-minutes."]}}